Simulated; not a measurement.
{"material": "amorphous Si₀.₈Ga₀.₂O₁.₃₈N₀.₃₅ on Ga₂AsSb", "family": "amorphous insulators on silicon, germanium and other cubic channels", "design": {"channel": "Ga2AsSb", "host": "Si", "guest": "Ga", "share": 0.2, "nitrogen": 0.2}, "what": "one cell of amorphous Si₀.₈Ga₀.₂O₁.₃₈N₀.₃₅", "formula": "Ga9N15O61Si35", "method": "Quenched from the melt with the learned potential PET-MAD, which also gave the vibrations, and relaxed with its cell in r²SCAN (our DFT code). The gap with vibrations is from one snapshot, so its difference from the gap at rest is noisy. A gap is at Γ. It passes over one filled level for every 20 anions, and up to as many empty ones that are spread over fewer than ten atoms. The optical permittivity is from r²SCAN in VASP.", "check_against_measurements": {"summary": "This method failed its check, against internal photoemission from one group on 12 channels and photoemission from seven groups on silicon. Between channels, a change in the insulator's conduction edge over the channel's valence edge was 0.68 eV off (root mean square), where 0.5 was allowed and predicting no change gives 0.70. A change of insulator was 0.69 eV off for electrons, against 0.64, and 0.87 for holes, against 0.92. Without silica, both were about twice as far off as predicting no change. Against internal photoemission, the conduction edges of insulators other than silica lay 0.5 eV too low on silicon, on average, and 0.5 eV too high on germanium. Barriers for holes were 0.7 eV too high on average, and Al₂O₃'s and HfO₂'s on silicon 0.9 to 2.3 eV too high. Nine of the alloy channels weren't compared, SiGe among them. The channel's gap, which the barrier for electrons subtracts, is unchecked, as are the density, the permittivity and the bonds.", "properties": {}}, "caveats": ["By our own rule, a cell is partly crystallised if its cations' strongest Bragg peak is over half a perfect crystal's. Glassy ones have 0.15 to 0.4 of it, and some lie between.", "The hybrid's gaps of these glasses can miss those of real films by about 2 eV either way. Silica's is 9.9 eV against a measured 8.9 (Afanas'ev and Stesmans, 2000)."], "quench_ps": 13.8, "partly_crystallised": false, "density_g_cm3": 2.567, "optical_permittivity_zz": 2.502, "gap_ev": {"r2scan": 3.606, "hse06": 4.581, "dielectric_dependent_pbe0": 6.698, "dielectric_dependent_pbe0_with_vibrations": 6.635}, "cations": {"Ga": {"anions_around": 3.667, "median_bond_angstrom": 1.859}, "Si": {"anions_around": 3.971, "median_bond_angstrom": 1.632}}, "largest_force_left_ev_angstrom": 0.028, "structure_from_learned_potential": {"lattice_angstrom": [[12.253, 0.0, 0.0], [0.0, 12.253, 0.0], [0.0, 0.0, 12.253]], "sites_fractional": [["O", 0.3673, 0.1628, 0.9447], ["Ga", 0.4394, 0.577, 0.1354], ["O", 0.5025, 0.2667, 0.3201], ["O", 0.4958, 0.6955, 0.8063], ["Si", 0.7931, 0.4743, 0.9905], ["O", 0.1808, 0.7235, 0.3356], ["Si", 0.6073, 0.3689, 0.8893], ["O", 0.8787, 0.794, 0.8571], ["O", 0.5915, 0.9488, 0.0432], ["Ga", 0.4432, 0.8892, 0.3938], ["O", 0.1122, 0.5069, 0.6997], ["O", 0.3121, 0.1443, 0.584], ["N", 0.7724, 0.7452, 0.4573], ["O", 0.9756, 0.2177, 0.4188], ["O", 0.6917, 0.6961, 0.2435], ["N", 0.0413, 0.5511, 0.9094], ["O", 0.976, 0.1137, 0.1208], ["O", 0.6906, 0.3924, 0.9944], ["Si", 0.5488, 0.1442, 0.3432], ["Si", 0.9095, 0.2956, 0.5069], ["O", 0.1668, 0.1235, 0.0258], ["O", 0.8722, 0.1748, 0.5702], ["O", 0.7955, 0.5488, 0.881], ["O", 0.296, 0.8538, 0.7232], ["O", 0.1785, 0.3076, 0.6492], ["Si", 0.7126, 0.5427, 0.7765], ["Si", 0.4249, 0.333, 0.2335], ["O", 0.0497, 0.7042, 0.742], ["Si", 0.8662, 0.0626, 0.0593], ["Ga", 0.0446, 0.5329, 0.3465], ["O", 0.8898, 0.5904, 0.5599], ["Si", 0.4082, 0.0567, 0.5526], ["O", 0.1242, 0.5704, 0.4654], ["Ga", 0.5184, 0.593, 0.9137], ["Si", 0.8978, 0.683, 0.4621], ["O", 0.6273, 0.0201, 0.8306], ["N", 0.3425, 0.8777, 0.284], ["Si", 0.2786, 0.66, 0.9441], ["N", 0.7558, 0.0723, 0.14], ["Si", 0.8579, 0.4673, 0.586], ["O", 0.0246, 0.552, 0.1374], ["N", 0.5685, 0.6252, 0.0626], ["O", 0.0932, 0.1326, 0.5778], ["Si", 0.6072, 0.7563, 0.7736], ["O", 0.7705, 0.4674, 0.6836], ["Si", 0.266, 0.9387, 0.1825], ["O", 0.4665, 0.0895, 0.4363], ["Si", 0.9852, 0.1154, 0.5078], ["N", 0.0845, 0.4003, 0.2942], ["Si", 0.4636, 0.2289, 0.0079], ["Si", 0.6802, 0.6291, 0.1339], ["O", 0.0321, 0.3481, 0.8122], ["O", 0.2411, 0.7392, 0.5431], ["O", 0.147, 0.919, 0.5767], ["N", 0.6049, 0.8536, 0.6736], ["Si", 0.0216, 0.8851, 0.5527], ["Si", 0.2009, 0.2111, 0.5613], ["O", 0.9034, 0.4021, 0.9918], ["O", 0.3796, 0.5811, 0.9834], ["O", 0.9565, 0.8821, 0.6688], ["O", 0.9223, 0.6139, 0.3509], ["O", 0.8124, 0.3833, 0.4846], ["Si", 0.0563, 0.6244, 0.0318], ["Si", 0.1826, 0.3025, 0.3147], ["O", 0.0522, 0.8745, 0.878], ["N", 0.6836, 0.1399, 0.3938], ["O", 0.8321, 0.1193, 0.9433], ["Si", 0.1079, 0.5974, 0.7942], ["O", 0.2593, 0.991, 0.8823], ["O", 0.9864, 0.7363, 0.0377], ["Si", 0.2762, 0.7567, 0.2485], ["Si", 0.5759, 0.9245, 0.9172], ["Si", 0.9516, 0.8396, 0.9631], ["N", 0.9698, 0.3783, 0.5998], ["O", 0.7152, 0.0403, 0.6431], ["O", 0.1409, 0.2176, 0.2212], ["O", 0.6956, 0.6658, 0.7288], ["O", 0.4123, 0.2576, 0.1258], ["O", 0.7663, 0.893, 0.2928], ["O", 0.3318, 0.003, 0.0869], ["Ga", 0.0708, 0.4107, 0.1473], ["Si", 0.7014, 0.7915, 0.3419], ["O", 0.4731, 0.4505, 0.2031], ["Si", 0.1066, 0.1158, 0.1436], ["Si", 0.0211, 0.4129, 0.9273], ["O", 0.187, 0.6437, 0.0366], ["N", 0.3672, 0.9276, 0.5272], ["O", 0.645, 0.816, 0.8873], ["Si", 0.985, 0.8136, 0.7777], ["O", 0.9011, 0.9347, 0.0344], ["N", 0.5833, 0.1609, 0.0172], ["N", 0.0156, 0.7637, 0.4867], ["O", 0.3027, 0.3461, 0.2835], ["N", 0.5628, 0.0585, 0.2372], ["O", 0.311, 0.7859, 0.9322], ["O", 0.1045, 0.3605, 0.0164], ["O", 0.501, 0.0589, 0.6497], ["Si", 0.1436, 0.6998, 0.4614], ["Ga", 0.6941, 0.1578, 0.9087], ["Ga", 0.7228, 0.0334, 0.2831], ["Si", 0.0762, 0.3814, 0.6903], ["N", 0.5804, 0.8254, 0.4088], ["O", 0.6627, 0.2715, 0.819], ["O", 0.3522, 0.6547, 0.2228], ["O", 0.4558, 0.9189, 0.8642], ["N", 0.5936, 0.4899, 0.8239], ["O", 0.2165, 0.8194, 0.1458], ["O", 0.4877, 0.3402, 0.9389], ["Si", 0.281, 0.0721, 0.984], ["Ga", 0.6539, 0.7998, 0.5411], ["O", 0.2336, 0.6214, 0.8264], ["O", 0.7839, 0.559, 0.0963], ["Ga", 0.7304, 0.1218, 0.5286], ["Si", 0.3285, 0.8846, 0.8473], ["Si", 0.6174, 0.0652, 0.1107], ["Si", 0.6057, 0.9923, 0.6972], ["O", 0.9635, 0.9892, 0.4853], ["Si", 0.2668, 0.8601, 0.5937], ["O", 0.1577, 0.0125, 0.2106], ["O", 0.1959, 0.2548, 0.4375]]}, "structure_after_r2scan": {"lattice_angstrom": [[12.009, 0.37, -0.161], [0.37, 12.58, -0.116], [-0.161, -0.116, 11.989]], "sites_fractional": [["O", 0.3603, 0.1676, 0.9377], ["Ga", 0.4316, 0.5747, 0.1307], ["O", 0.4998, 0.2704, 0.3231], ["O", 0.4971, 0.6944, 0.8045], ["Si", 0.7971, 0.4627, 0.996], ["O", 0.1725, 0.7553, 0.3206], ["Si", 0.6076, 0.363, 0.8886], ["O", 0.8674, 0.818, 0.8679], ["O", 0.5987, 0.9507, 0.053], ["Ga", 0.4438, 0.8926, 0.3884], ["O", 0.1007, 0.5007, 0.7012], ["O", 0.314, 0.1424, 0.5969], ["N", 0.7776, 0.7464, 0.4596], ["O", 0.9669, 0.2038, 0.4123], ["O", 0.6939, 0.7034, 0.2385], ["N", 0.0414, 0.5471, 0.9174], ["O", 0.9745, 0.1254, 0.1273], ["O", 0.6974, 0.3833, 0.9963], ["Si", 0.5465, 0.1491, 0.3512], ["Si", 0.903, 0.2904, 0.4977], ["O", 0.1604, 0.1275, 0.0192], ["O", 0.8706, 0.1787, 0.5742], ["O", 0.8049, 0.5187, 0.8764], ["O", 0.3073, 0.8528, 0.717], ["O", 0.1774, 0.3025, 0.6571], ["Si", 0.713, 0.5299, 0.7729], ["Si", 0.417, 0.3378, 0.2354], ["O", 0.0107, 0.6905, 0.744], ["Si", 0.87, 0.0635, 0.069], ["Ga", 0.0525, 0.5443, 0.3205], ["O", 0.8974, 0.5812, 0.5465], ["Si", 0.4111, 0.0565, 0.5557], ["O", 0.1489, 0.5842, 0.4311], ["Ga", 0.5147, 0.589, 0.9079], ["Si", 0.9058, 0.6818, 0.4597], ["O", 0.6339, 0.0078, 0.8395], ["N", 0.3487, 0.8798, 0.2707], ["Si", 0.2708, 0.6693, 0.9354], ["N", 0.7581, 0.0739, 0.1499], ["Si", 0.8571, 0.4657, 0.5693], ["O", 0.0482, 0.5518, 0.1494], ["N", 0.5632, 0.6165, 0.0627], ["O", 0.0953, 0.1303, 0.5771], ["Si", 0.611, 0.7498, 0.7815], ["O", 0.7655, 0.4683, 0.665], ["Si", 0.2711, 0.9478, 0.1724], ["O", 0.4636, 0.0993, 0.4424], ["Si", 0.9824, 0.1112, 0.5098], ["N", 0.0663, 0.3977, 0.3014], ["Si", 0.4568, 0.2321, 0.0049], ["Si", 0.6789, 0.6294, 0.1327], ["O", 0.0254, 0.3498, 0.8143], ["O", 0.2556, 0.7476, 0.526], ["O", 0.1453, 0.9178, 0.5782], ["N", 0.6135, 0.8459, 0.6824], ["Si", 0.0194, 0.8829, 0.5566], ["Si", 0.1993, 0.2079, 0.5659], ["O", 0.9199, 0.4006, 0.0154], ["O", 0.3725, 0.5819, 0.9716], ["O", 0.9558, 0.8826, 0.675], ["O", 0.9262, 0.6266, 0.339], ["O", 0.8092, 0.3841, 0.4659], ["Si", 0.0576, 0.6243, 0.0394], ["Si", 0.1768, 0.3073, 0.32], ["O", 0.0585, 0.8479, 0.8869], ["N", 0.6835, 0.14, 0.4065], ["O", 0.8317, 0.1092, 0.9469], ["Si", 0.0909, 0.594, 0.7944], ["O", 0.2559, 0.9938, 0.874], ["O", 0.9732, 0.7298, 0.0467], ["Si", 0.2722, 0.7708, 0.2342], ["Si", 0.5804, 0.9195, 0.9262], ["Si", 0.9546, 0.8389, 0.9762], ["N", 0.9672, 0.371, 0.5915], ["O", 0.7267, 0.0235, 0.6499], ["O", 0.1438, 0.2274, 0.2159], ["O", 0.701, 0.6553, 0.7415], ["O", 0.4029, 0.2643, 0.1237], ["O", 0.7698, 0.8924, 0.2951], ["O", 0.3368, 0.01, 0.0791], ["Ga", 0.061, 0.3971, 0.1487], ["Si", 0.7061, 0.7955, 0.3413], ["O", 0.46, 0.451, 0.203], ["Si", 0.1081, 0.1251, 0.1425], ["Si", 0.0307, 0.4126, 0.9325], ["O", 0.1837, 0.6595, 0.0335], ["N", 0.3673, 0.9347, 0.5219], ["O", 0.6453, 0.8058, 0.9012], ["Si", 0.9734, 0.8104, 0.784], ["O", 0.9231, 0.9396, 0.0527], ["N", 0.5787, 0.1587, 0.0188], ["N", 0.0199, 0.762, 0.4905], ["O", 0.295, 0.3535, 0.2912], ["N", 0.5613, 0.0628, 0.2436], ["O", 0.3119, 0.7872, 0.9258], ["O", 0.1241, 0.3624, 0.0188], ["O", 0.5091, 0.0511, 0.6538], ["Si", 0.1524, 0.7107, 0.4444], ["Ga", 0.6895, 0.1488, 0.9104], ["Ga", 0.725, 0.0319, 0.2936], ["Si", 0.0699, 0.3781, 0.6909], ["N", 0.5839, 0.8311, 0.409], ["O", 0.6614, 0.2616, 0.8186], ["O", 0.3437, 0.6617, 0.2141], ["O", 0.457, 0.9184, 0.8718], ["N", 0.5943, 0.4815, 0.8214], ["O", 0.2143, 0.8384, 0.1284], ["O", 0.4863, 0.3386, 0.9372], ["Si", 0.279, 0.0779, 0.9751], ["Ga", 0.6582, 0.7986, 0.544], ["O", 0.2147, 0.6347, 0.8174], ["O", 0.7852, 0.555, 0.0959], ["Ga", 0.7304, 0.1171, 0.545], ["Si", 0.3303, 0.8853, 0.8454], ["Si", 0.6173, 0.0677, 0.1167], ["Si", 0.616, 0.9806, 0.7034], ["O", 0.9567, 0.989, 0.491], ["Si", 0.2728, 0.8636, 0.586], ["O", 0.1664, 0.0269, 0.2123], ["O", 0.1945, 0.2513, 0.4403]]}, "run_times": ["r²SCAN and HSE06 on the channel's crystal in our DFT code (8 atoms): 91 s on 16 vCPUs (AMD EPYC).", "melt, quench and vibrations of the glass with PET-MAD, 6 runs (120 atoms): 1,147 to 1,505 s each on 4 vCPUs (Intel Xeon).", "r²SCAN relaxation of the glass in our DFT code, 6 runs (120 atoms): 167 to 395 s each on 16 vCPUs (AMD EPYC).", "levels of the glass in our DFT code, once with HSE06 and twice with dielectric-dependent PBE0, 6 runs (120 atoms): 233 to 493 s each on 16 vCPUs (AMD EPYC, Intel Xeon).", "melt and quench of the insulator on the channel with PET-MAD, 10 runs (263 atoms): 577 to 1,723 s each on 16 vCPUs (AMD EPYC, Intel Xeon).", "r²SCAN relaxation of the stack in our DFT code, 10 runs (263 atoms): 332 to 849 s each on 16 vCPUs (Intel Xeon)."]}